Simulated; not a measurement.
{"film": "amorphous In–Ga–Zn oxide (In:Ga:Zn = 5:1:6)", "defect": "one added H", "method": "Plane-wave PAW DFT in VASP 6.6.1, with the potentials In_d, Ga_d_GW, Zn, O and H, at 450 eV, in a periodic amorphous cell of about 72 metal atoms, made self-consistent at the one k-point (¼, ¼, ¼). Each run begins with a rough one in PBEsol, which in a charged cell gives a BRMIX warning, as it starts from neutral atoms. Every run is a single point at a structure that r²SCAN relaxed in our DFT code, in a cell that a learned potential had quenched. A defect's structure is a minimum from a search about one site. It needn't be the lowest there, nor its charge the stable one. The cell has one defect for about 100 O, and a uniform background cancels any charge. Its O are matched to the perfect film's by the least movement, which also names any vacant site, and a distance from the defect is from the nearest of that site and its H. r²SCAN and LAK are meta-GGAs, and HSE06 is a screened hybrid. A shift is a core electron's binding energy, as XPS sees it, less its element's mean in the perfect cell. An initial-state shift has no hole, and is that of the depth of r²SCAN's 1s level, for the metals too. A shift with the hole comes from the cost in total energy of taking an electron from one atom's O 1s, In 3d, Ga 2p or Zn 2p shell and out of the cell, while the valence electrons relax, without spin, and the atoms and the other core electrons are held. That cost less the 1s level's depth is set against its mean over eight O, or two atoms of that metal, drawn at random from the perfect cell, and the difference is added to the initial-state shift. A defect's cell is aligned with the perfect one on the levels of the half of the atoms that lie furthest from the defect. The atoms described are any hydroxyl's O, the nearest metal to any H on metal and, where electrons are trapped, the nearby metal or pair of metals whose spheres gain most s electrons in r²SCAN. Beside an H, those must also match the metals that hold the electrons in our DFT code. If that leaves no O or no metal, the most changed one is added, which is that within 4 Å whose 1s level the defect moves most, up or down. In, Ga and Zn count as bonded to O within 2.65, 2.35 and 2.5 Å, and to H within 2.45, 2.2 and 2.25, and H to O within 1.3.", "film's_making": "The film is modelled by 7 cubic, periodic and stoichiometric cells of 162 atoms, with no surface and no hydrogen of their own. A learned potential cooled each from a melt, at 10 K/ps from 1,900 to 700 K, at no pressure. 1 more of this film's cells was dropped for beginning to crystallise. r²SCAN relaxed the cells to zero pressure, though a cube keeps a shear stress of about 1 GPa, and aged them: it put a vacancy (neutral, and +2) or a proton at each O, or a hydride beside each metal atom, relaxed, undid that and relaxed again, and kept any form that was over 0.04 eV lower with no O–O or metal–metal bond. A wider search can still find lower ones. A sputtered or ALD film isn't made so, and its structure may differ.", "known_errors": "An initial-state shift can have the wrong sign beside a defect: in our first 450 or so defects, r²SCAN's hole added 0.4 to 1.0 eV at a hydroxyl, and took 0.3 to 1.0 eV from a metal with trapped electrons, 0.2 ± 0.1 from a hydride's metal and 0.1 ± 0.2 from an O beside a vacancy. Beside a charged defect that was alone, with no free carriers, the shifts would be roughly 0.2 eV higher for each positive charge and lower for each negative one, which can be 100% of them, and that isn't added. The few drawn atoms leave the zero of the shifts with a hole unsure by about 0.04 eV, or 8% of a shift of 0.5 eV. In five defects' cells, a cutoff of 600 eV or four k-points moved r²SCAN's shifts by at most 0.01 eV, or 2% of their mean size. Between gases, such shifts were within about 5% of those of PySCF with all electrons, though each metal had only two or three gases. No larger cell was tried, and no second code has repeated a film.", "lab_check": "Against hydroxyls' measured O 1s shifts in eight crystalline hydroxides and oxyhydroxides, r²SCAN's were 14% (0.16 eV) off on average, mostly too small, which passes our bar of 25%. LAK's and HSE06's were 12% off. In amorphous InGaZnO₄, ZnGa₂O₄ and ZnAl₂O₄, seven separations of O 1s from a metal's line, less the same in that metal's own oxide, were 92% (0.23 eV) off in r²SCAN, which misses that bar, though the sources themselves scatter by 0.1 to 0.3 eV. The shifts of metal–metal bonds in GaSe and InSe had the right sign and were 33% too small, but are too few for a test. No shift at a vacancy or a hydride was checked.", "series": "XPS shifts: added H atoms in amorphous In–Ga–Zn oxide (In:Ga:Zn = 5:1:6)", "cell": {"name": "cell 3, site 131", "atoms_with_no_defect": "In30 Ga6 Zn36 O90", "side_Å": 12.78, "film's_density_g/cm³": 6.14}, "charge": "+1", "hydrogen_is": "a hydroxyl", "atoms_within_4_Å_of_the_defect_or_described_below,_by_their_numbers_in_this_cell,_xyz_in_Å": "H 162: 0.00 0.00 0.00; O 87: 0.92 -0.14 -0.28; Zn 59: -0.72 -1.12 1.83; O 149: -1.97 0.29 1.09; O 88: -1.44 0.93 -1.56; Zn 44: 1.64 1.82 -0.08; In 10: 0.48 0.28 -2.44; In 5: 0.99 -2.42 -0.71; O 131: 0.26 2.44 1.19; O 89: -0.37 -2.71 0.83; O 127: -0.18 -1.71 -2.33; O 132: 0.78 -0.23 2.78; In 27: -1.72 2.33 0.28; Zn 41: 2.46 -0.74 1.79; In 1: -3.11 -0.05 -0.73; O 145: 1.18 2.40 -1.87; O 99: 3.19 1.08 0.89; O 92: 2.63 -2.37 0.78; In 2: 0.20 1.88 3.27; O 161: 2.59 0.39 -2.97", "atoms": [{"line": "O 1s of atom 87", "is": "a hydroxyl's O", "neighbours_(and_how_many_O_each_metal_has)": "Zn at 2.10 Å (4 O), In at 2.25 Å (6 O), In at 2.32 Å (6 O); H at 0.973 Å", "from_the_defect_Å": 0.97, "in_the_perfect_film": "Zn at 2.00 Å (4 O), Zn at 2.19 Å (5 O), In at 2.19 Å (6 O), In at 2.21 Å (6 O)", "moved_from_there_Å": 0.15, "initial-state_shift_in_r²SCAN_eV": 0.9, "of_which_the_change_from_the_perfect_film_eV": 1.45, "shift_with_the_hole_eV": {"r²SCAN": 1.59, "LAK": 1.75, "HSE06": 1.62}}, {"line": "Zn 2p of atom 44", "is": "the most changed metal within 4 Å", "neighbours": "O at 1.94, 1.97, 1.97 and 2.10 Å; nearest metal In at 3.05 Å", "from_the_defect_Å": 2.45, "in_the_perfect_film": "O at 1.97, 1.98, 1.99 and 2.00 Å; nearest metal In at 2.88 Å", "moved_from_there_Å": 0.24, "initial-state_shift_in_r²SCAN_eV": 0.55, "of_which_the_change_from_the_perfect_film_eV": 0.36, "shift_with_the_hole_eV": {"r²SCAN": 0.6, "LAK": 0.61, "HSE06": 0.66}}], "other_atoms_within_4_Å": {"columns": "the atom (and its neighbours), its distance from the defect in Å, its initial-state shift in r²SCAN, and the change in that from the perfect film, in eV", "rows": ["Zn 59 (4 O, was 5 O) 2.26 0.13 0.31", "O 149 (In2Zn2) 2.27 0.18 0.11", "O 88 (In4) 2.32 0.14 0.06", "In 10 (6 O) 2.50 -0.12 0.23", "In 5 (6 O) 2.71 -0.34 0.28", "O 131 (In3Zn) 2.72 0.47 0.10", "O 89 (In2Zn) 2.86 -0.29 0.27", "O 127 (In2Zn) 2.90 -0.58 0.12", "O 132 (In2Zn2) 2.90 0.23 0.17", "In 27 (6 O) 2.91 0.10 0.04", "Zn 41 (4 O) 3.13 0.20 0.11", "In 1 (6 O) 3.20 -0.25 0.08", "O 145 (In2Zn2) 3.26 0.03 0.12", "O 99 (GaZn3) 3.48 1.00 0.13", "O 92 (InZn3) 3.63 0.00 0.16", "In 2 (5 O) 3.78 0.42 0.05", "O 161 (InZn3) 3.96 0.05 0.10"]}, "initial-state_shifts_in_r²SCAN_of_the_cell's_89_O_other_than_a_hydroxyl's": {"mean_change_from_the_perfect_film_of_the_10_within_4_Å_eV": 0.13, "greatest_eV": {"here": 1.0, "at_the_same_sites_in_the_perfect_film": 0.88}, "number_over_+0.8_eV": {"here": 2, "at_the_same_sites_in_the_perfect_film": 2}}, "rough_addition_to_the_shifts_beside_the_defect_if_it_were_alone,_with_no_background_or_free_carriers,_as_a_point_charge_in_the_film's_calculated_static_permittivity_eV": 0.19, "mean_seconds_for_one_hole_on_16_vCPUs,_with_the_last_two_starting_from_r²SCAN's_orbitals": {"the start in PBEsol": 236, "r²SCAN": 406, "LAK": 528, "HSE06": 2686}, "run_times": ["r²SCAN ground state, with core levels and field gradients, in VASP, 2 runs (162 to 163 atoms): 588 to 789 s each on 16 vCPUs (AMD EPYC).", "single points with a core hole in r²SCAN, then LAK, then HSE06, in VASP, 2 runs (163 atoms): 3,642 to 4,077 s each on 16 vCPUs (AMD EPYC).", "LAK ground state, with core levels and field gradients, in VASP (163 atoms): 739 s on 16 vCPUs (Intel Xeon).", "HSE06 ground state, with core levels and field gradients, in VASP (163 atoms): 3,694 s on 16 vCPUs (AMD EPYC)."]}